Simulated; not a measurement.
{"formula": "Y2CuGe4", "space_group": "Amm2", "property": "plasma frequency and Fermi velocity", "method": {"name": "r²SCAN", "program": "The DFT code and BoltzTraP2 26.3.1", "known_error": "In our tests on 28 metals, its plasma frequencies missed the measured ones by 13% in the median and were mostly too high, most of all in the magnets Fe and FeSn, at 1.7 and 2.6 times the measured."}, "notes": ["BoltzTraP2 interpolated the bands from 643 irreducible k-points. The sums over the Fermi surface are at 300 K, without spin–orbit coupling. The plasma frequency is Drude's, unscreened. All electrons are taken to have one mean free path λ, which isn't calculated. Correlations that make electrons heavier are left out."], "values": {"plasma_frequency_eV": 4.01, "rms_fermi_velocity_1e5_m_per_s": 6.69, "resistivity_times_mean_free_path_1e-16_ohm_m2": 22.7, "lowest_plasma_frequency_eV": 2.33, "highest_plasma_frequency_eV": 4.82, "resistivity_times_mean_free_path_along_best_axis_1e-16_ohm_m2": 16.6, "resistivity_times_mean_free_path_along_worst_axis_1e-16_ohm_m2": 52.3}, "structure": {"cell": {"a": 3.977, "b": 4.067, "c": 16.971}, "sites": [["Y", "2a", 0, 0, 0], ["Y", "2b", 0.5, 0, 0.2111], ["Cu", "2a", 0, 0, 0.7835], ["Ge", "2a", 0, 0, 0.3644], ["Ge", "2a", 0, 0, 0.6459], ["Ge", "2b", 0.5, 0, 0.557], ["Ge", "2b", 0.5, 0, 0.8644]], "relaxed_in": "r²SCAN", "starting_structure": "a calculated one, made by putting other elements into a structure from the Materials Project or the Crystallography Open Database and relaxing it with the learned potential PET-OMat"}, "ground_state": {"method": "r²SCAN", "program": "dft", "energy_above_hull_meV_per_atom": 22, "magnetic_order": "none"}, "notes_on_the_results": {"notes": ["The plasma frequency is 4.82 eV along a, 4.42 along b and 2.33 along c, with a root mean square of 4.01. On their own k-mesh, these sums have 0.27 states per eV and atom at the Fermi level.", "The resistivity times λ is 16.6 × 10⁻¹⁶ Ω m² along a, 19.0 along b and 52.3 along c, with a harmonic mean of 22.7."]}, "run_times": {"this_property": ["r²SCAN single point with band energies (7 atoms, 320 k-points, bands at 102 k-points): 23 s on 4 vCPUs (AMD EPYC).", "r²SCAN single point with band energies, 4 runs (7 atoms, 320 k-points): from 11 s (bands at 258 k-points) to 18 s (bands at 643 k-points) on 16 vCPUs (AMD EPYC), summing to 61 s.", "BoltzTraP2, band interpolation and Boltzmann transport, 3 runs (7 atoms, 4 bands): from 5 s (102 irreducible k-points) to 5 s (643 irreducible k-points) on 4 vCPUs (AMD EPYC), summing to 15 s.", "Together these used 19 vCPU-minutes."]}}